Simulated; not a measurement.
{"subject": "Diffusion of one Cu adatom on monolayer WSe₂ under 1.5% of biaxial tension", "series": ["Adatoms on monolayer WSe₂ under 1.5% of biaxial tension, in which the adatom changes", "Cu adatoms on monolayer WSe₂, under strain, in which the biaxial strain changes"], "substrate": "The cell has W₁₆Se₃₂ and one adatom, in 13.40 × 13.40 Å at 60°, and is 18.8 Å high. The sheet is free-standing, with no atom held, and its unstrained r²SCAN+rVV10 lattice constant is 3.299 Å. The clean slab was relaxed in each semilocal method, also from one random shake, which found nothing lower by over 0.02 eV.", "method": {"r²SCAN+rVV10": "Plane-wave PAW in the DFT code, with a cutoff of 450 eV (the middle of a smooth one), 2 × 2 k-points centred on Γ, Gaussian smearing of 0.01 eV extrapolated to zero, and a dipole correction. Spin is collinear, with a free moment. Each site and saddle is converged to 0.03 eV/Å on DFT's own forces, and each saddle's DFT curvature along its path is negative or nearly zero, unless a doubt says otherwise. Forces had an SCF tolerance of 1e-6 eV an atom, which is looser than the default. Each energy had the default, and the program's search for lower electronic states.", "rev-vdW-DF2": "Converged in the same way at its own lattice constant (+0.2%), with a cutoff of 420 eV. Its points began at r²SCAN+rVV10's, and it had no search of its own for other sites or paths.", "PBEsol": "Converged in the same way at its own lattice constant (-0.9%), with a cutoff of 420 eV. Its points began at r²SCAN+rVV10's, and it had no search of its own for other sites or paths.", "HSE06+D3(BJ)": "Single points on r²SCAN+rVV10's structures, at 420 eV, with the search for lower electronic states. D3 has its published weights, under which its coefficients can jump along a path, so the barriers are HSE06's without it. Only each route's highest saddle was repeated.", "search": "The learned potential PET-MAD-S v1.6.0 and then PET-OMat-S v1.0.0, corrected to this case's 24 r²SCAN+rVV10 points, proposed the structures. From 7 unlike places it found 2 sites and traced 2 paths between sites. Exchange with the surface's atoms isn't covered. Every energy here is DFT's, but which sites a saddle joins, and the stability of each point in other directions, rest on that corrected potential.", "left_out": "The energies have no zero-point or thermal part, and no spin–orbit coupling. The cell is neutral, and the surface has no defects but those named."}, "known_errors": ["Against 87 measured barriers on flat faces, mostly of metals, r²SCAN+rVV10's median error is 26% (0.08 eV), more often too high than too low, which misses our mark of 20%. Between cases that share an adatom or a substrate and differ by over 0.1 eV, it has the right order in 169 of 186 pairs, with a mean error of 47% of the mean difference. The measurements have errors too, and those of different laboratories sometimes differ severalfold. Only 9 of them aren't on metals (Ge(001), Si(001), TiO2(110), graphene), and there the median error is 31% (0.09 eV), or 26% in PBEsol.", "Against 26 measured adsorption energies of metal atoms, nearly all on metals, r²SCAN+rVV10's median error is 26% (0.53 eV; always guessing the measured median gives 15%), and it binds too strongly in 21. That misses our mark of 10%.", "A harder search from other starts, begun on another potential, was made for 10 random cases of this sort. It changed 1 of 8 barriers by over 0.03 eV (+0.03 eV), and 1 more had a value in only one of the searches. Rearranged structures are only met by chance, and it met one over 0.1 eV below the usual search's lowest in none of those cases. In one its lowest site was 0.4 eV (15%) higher.", "In 5 random cases on sheets, a wider cell changed barriers by a mean of 0.01 eV (2% of their mean size) and at most 0.02 eV, and adsorption energies by a mean of 0.03 eV (1% of their mean size) and at most 0.08 eV. In 1 case the larger cell gave no barrier."], "meanings": "An adsorption energy is from the clean slab and the free atom, and is negative where the atom binds. A barrier for hopping is the highest saddle on the lowest route that was found from the adatom's lowest site to a copy of it, less that site's energy. A structure counts as rearranged, and not as a site, if an atom of the slab has left its place, or if the adatom lies over 2 Å below where it would touch the slab from above (by covalent radii).", "energies_eV": {"barrier for hopping, in the easiest direction": {"r²SCAN+rVV10": 0.269, "rev-vdW-DF2": 0.159, "PBEsol": 0.289, "HSE06": 0.119}, "adsorption energy": {"r²SCAN+rVV10": -1.369, "rev-vdW-DF2": -1.046, "PBEsol": -1.425, "HSE06+D3(BJ)": -1.095}}, "agreement_between_methods": ["The barrier for hopping spans 0.170 eV among these 4 methods, or 81% of their mean size.", "The adsorption energy spans 0.379 eV among these 4 methods, or 31% of their mean size.", "They agree on the sign of each energy that more than one of them gives."], "rates_per_second": {"about": "At 25, 100, 250 and 400 °C, for crossing one copy of that saddle from the site that its barrier counts from, by transition-state theory with no tunnelling or recrossing. Every method takes r²SCAN+rVV10's prefactors, which treat the adatom alone, on a held slab, as a quantum harmonic oscillator. The prefactors haven't been checked against measurements, and an error of 0.1 eV in a barrier changes a rate 49-fold at 25 °C and 5.6-fold at 400 °C.", "hopping, in the easiest direction": {"prefactor": "5.4e12, 5.4e12, 5.3e12, 5.3e12 (from vibrations of 3.9, 4.0 and 4.0 THz at the site, and 3.2 and 3.7 THz across the saddle)", "note": "The barrier is under 3 kT from 250 °C in HSE06, and from 400 °C in rev-vdW-DF2. The motion is then no longer by separate hops, and the rate is only a scale.", "r²SCAN+rVV10": "1.5e8, 1.3e9, 1.4e10, 5.2e10", "rev-vdW-DF2": "1.1e10, 3.8e10, 1.6e11, 3.4e11", "PBEsol": "7.1e7, 6.7e8, 8.8e9, 3.7e10", "HSE06": "5.3e10, 1.3e11, 3.8e11, 6.8e11", "fastest_over_slowest": "7.5e2, 2.0e2, 43, 19"}}, "routes_in_r²SCAN+rVV10": {"barrier for hopping, in the easiest direction": "Routes of this height span the whole plane. On the corrected potential one of them has 2 moves, of 1.9 and 1.9 Å, and advances by (1.7, 2.9) Å."}, "sites_and_saddles_in_r²SCAN+rVV10": {"lowest site": {"place": "the site above W", "nearest_neighbours_A": "3 Se at 2.36, 1 W at 2.89", "height_over_the_clean_slab's_outermost_atom_A": 1.29, "most_displaced_atom_of_the_slab": "Se, by 0.09 Å", "adatom's_Bader_charge_e": 0.23, "adatom's_Hirshfeld_moment_muB": 0.39, "cell's_moment_muB": 1.0, "highest_filled_and_lowest_empty_level_at_the_sampled_k_points_from_the_vacuum_eV": {"r²SCAN+rVV10": [-4.14, -3.74], "HSE06+D3(BJ)": [-3.96, -3.43]}, "atoms_around_the_adatom_A": "Cu 0.00 0.00 0.00; Se 0.00 -2.01 -1.24; Se 1.74 1.01 -1.24; Se -1.74 1.01 -1.24; W 0.00 0.00 -2.89; Se 3.36 -1.94 -1.28; Se -3.37 -1.94 -1.28; Se 0.00 3.89 -1.28"}, "saddle of the hop": {"energy_over_the_lowest_site_eV": 0.269, "place": "0.9 Å from a hexagon's centre", "nearest_neighbours_A": "2 Se at 2.39", "height_over_the_clean_slab's_outermost_atom_A": 1.7, "most_displaced_atom_of_the_slab": "Se, by 0.04 Å", "adatom's_Bader_charge_e": 0.19, "adatom's_Hirshfeld_moment_muB": 0.45, "cell's_moment_muB": 1.0, "highest_filled_and_lowest_empty_level_at_the_sampled_k_points_from_the_vacuum_eV": {"r²SCAN+rVV10": [-4.31, -3.79], "HSE06+D3(BJ)": [-4.12, -3.45]}, "adatom's_rough_share_of_the_motion_along_the_path": 0.97, "atoms_around_the_adatom_A": "Cu 0.00 0.00 0.00; Se -0.92 -1.43 -1.68; Se 0.78 1.51 -1.68; Se 2.43 -1.40 -1.69; Se -2.59 1.50 -1.68; W -0.91 0.53 -3.33; W 0.76 -2.37 -3.34; W 2.43 0.53 -3.34"}, "other site 1": {"energy_over_the_lowest_site_eV": 0.172, "place": "a hexagon's centre", "nearest_neighbours_A": "3 Se at 2.46", "height_over_the_clean_slab's_outermost_atom_A": 1.54, "most_displaced_atom_of_the_slab": "Se, by 0.04 Å", "adatom's_Bader_charge_e": 0.25, "adatom's_Hirshfeld_moment_muB": 0.36, "cell's_moment_muB": 1.0, "highest_filled_and_lowest_empty_level_at_the_sampled_k_points_from_the_vacuum_eV": {"r²SCAN+rVV10": [-4.23, -3.81]}, "atoms_around_the_adatom_A": "Cu 0.00 0.00 0.00; Se 1.68 -0.97 -1.51; Se -1.68 -0.97 -1.51; Se 0.00 1.94 -1.51; W 0.00 -1.93 -3.17; W -1.67 0.97 -3.17; W 1.67 0.97 -3.17; Se 0.00 -3.88 -1.54; Se 3.36 1.94 -1.54; Se -3.36 1.94 -1.54"}}, "clean_surface": {"band_edges_on_a_Γ_centred_3x3_mesh_from_the_vacuum_eV": {"r²SCAN+rVV10": [-5.41, -3.9], "HSE06+D3(BJ)": [-5.54, -3.71]}, "the_same_at_the_k_points_of_the_adatom's_runs,_which_can_miss_the_edges": {"r²SCAN+rVV10": [-5.55, -3.66], "HSE06+D3(BJ)": [-5.73, -3.45]}}, "free_atom": {"moment_muB": {"r²SCAN+rVV10": 1.0, "rev-vdW-DF2": 1.0, "PBEsol": 1.0, "HSE06+D3(BJ)": 1.0}}, "run_times": ["r²SCAN+rVV10 scan of a sheet's lattice constant in the DFT code (3 atoms): 15 s on 8 vCPUs (AMD EPYC).", "r²SCAN+rVV10 relaxation of a clean slab (48 atoms): 191 s on 16 vCPUs (AMD EPYC).", "search for sites and paths on the learned potential PET-MAD-S v1.6.0 (49 atoms): 53 s on 8 vCPUs (Intel Xeon).", "r²SCAN+rVV10 single points that steer the search in the DFT code, 4 runs (49 atoms): 12 to 17 s each on one H100.", "search for sites and paths on the learned potential PET-OMat-S v1.0.0, corrected to the DFT points so far, 2 runs (49 atoms): 88 to 137 s each on 8 vCPUs (AMD EPYC, Intel Xeon).", "r²SCAN+rVV10 points that settle a minimum, and its search for lower states, in the DFT code, 2 runs (49 atoms): 37 to 61 s each on one H100.", "r²SCAN+rVV10 points that settle a saddle, and its search for lower states, in the DFT code (49 atoms): 56 s on one H100.", "r²SCAN+rVV10 single point of a clean slab, with the search for lower states, in the DFT code (48 atoms): 185 s on 16 vCPUs (AMD EPYC).", "r²SCAN+rVV10 states of a free atom in the DFT code (1 atoms): 31 s on 8 vCPUs (AMD EPYC).", "r²SCAN+rVV10 single point of a clean slab, for its band edges, in the DFT code (48 atoms): 9 s on one H200.", "r²SCAN+rVV10 single points for the adatom's vibrations in the DFT code, 2 runs (49 atoms): 33 to 35 s each on one H100.", "rev-vdW-DF2 scan of a sheet's lattice constant in the DFT code (3 atoms): 22 s on 8 vCPUs (AMD EPYC).", "rev-vdW-DF2 relaxation of a clean slab, 2 runs (48 atoms): 12 to 68 s each on 16 vCPUs (AMD EPYC).", "rev-vdW-DF2 single point of a clean slab, with the search for lower states, in the DFT code (48 atoms): 46 s on 16 vCPUs (AMD EPYC).", "rev-vdW-DF2 states of a free atom in the DFT code (1 atoms): 23 s on 8 vCPUs (AMD EPYC).", "rev-vdW-DF2 points that settle a minimum, and its search for lower states, in the DFT code, 2 runs (49 atoms): 28 to 39 s each on one H100.", "rev-vdW-DF2 points that settle a saddle, and its search for lower states, in the DFT code (49 atoms): 37 s on one H100.", "PBEsol scan of a sheet's lattice constant in the DFT code (3 atoms): 18 s on 8 vCPUs (AMD EPYC).", "PBEsol relaxation of a clean slab, 2 runs (48 atoms): 9 to 96 s each on 16 vCPUs (AMD EPYC).", "PBEsol single point of a clean slab, with the search for lower states, in the DFT code (48 atoms): 49 s on 16 vCPUs (AMD EPYC).", "PBEsol states of a free atom in the DFT code (1 atoms): 11 s on 8 vCPUs (AMD EPYC).", "PBEsol points that settle a minimum, and its search for lower states, in the DFT code, 2 runs (49 atoms): 27 to 45 s each on one H100.", "PBEsol points that settle a saddle, and its search for lower states, in the DFT code (49 atoms): 52 s on one H100.", "HSE06+D3(BJ) single point of a clean slab, with the search for lower states, in the DFT code (48 atoms): 47 s on one H200.", "HSE06+D3(BJ) states of a free atom in the DFT code (1 atoms): 22 s on 8 vCPUs (AMD EPYC).", "HSE06+D3(BJ) single point of a clean slab, for its band edges, in the DFT code (48 atoms): 10 s on one H200.", "HSE06+D3(BJ) single points, with the search for lower states, in the DFT code (49 atoms): 90 s on one H100."]}